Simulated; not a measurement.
{"material": "amorphous Er₀.₆Si₀.₄O₁.₇ on GaN", "family": "amorphous insulators on GaN and silicon carbide", "design": {"channel": "GaN", "host": "Er", "guest": "Si", "share": 0.4, "nitrogen": 0}, "what": "one periodic stack of amorphous Er₀.₆Si₀.₄O₁.₇ and GaN(0001), with two interfaces", "formula": "Er24Ga120H18N120O77Si16", "method": "Quenched from the melt with the learned potential PET-MAD, and partly relaxed in r²SCAN (our DFT code) with the channel's inner planes held. The barriers use this stack's line-up, HSE06 edges for the channel, and dielectric-dependent PBE0 edges for the vibrating glass. The channel is two mirrored halves, whose backs are capped with hydrogen and face each other across a gap.", "check_against_measurements": {"summary": "Barriers for holes were compared with 18 photoemission values from three groups, mostly of simple oxides on GaN. A change of insulator within one group's values was 0.63 eV off, against 1.03 eV for predicting no change, but among the metal oxides alone it was hardly better than predicting no change. Barriers for electrons failed the same check (1.6 eV off, no better than no change), and oxynitrides, the interface's own dipole and the other properties are unchecked.", "properties": {"barrier for holes": {"bar": "missed, with an error in a change of 0.63 eV, where 0.5 was allowed and predicting no change gives 1.03", "least_change_taken_as_resolved": "0.65 eV"}}, "failed": {"barrier for electrons": "an error in a change of 1.63 eV, against a bar of 0.50 and 1.60 for predicting no change"}}, "known_limit": "Against 12 measured cases on GaN and SiC, ten of this method's conduction edges were within about 0.8 eV, as often high as low. MgO's was about 3 eV too low, and that of an oxide of Al and Ti 1.5 eV too high. So a change in the barrier for electrons between insulators was no better than predicting none. Where our DFT code holds a lanthanide's 4f shell in the core, it uses pslibrary's PAW files with an added f projector. That projector was set by agreement with VASP, so a repeat in VASP isn't wholly independent.", "caveats": ["The learned potential treated Er as Y. DFT has Er with its 4f shell in the core, so the edges leave out any 4f levels.", "By our own rule, a cell is partly crystallised if its cations' strongest Bragg peak is over half a perfect crystal's. Glassy ones have 0.15 to 0.4 of it, and some lie between.", "The hybrid's gaps of these glasses can miss those of real films by about 2 eV either way. Silica's is 9.9 eV against a measured 8.9 (Afanas'ev and Stesmans, 2000), and MgO's barriers on GaN are 2.3 eV for holes and 0.1 for electrons, against a measured 1.2 and 2.8 (Supardan and colleagues, 2019)."], "quench_ps": 13.8, "partly_crystallised": false, "strongest_bragg_peak_of_the_cations": 0.221, "barriers_ev": {"electrons": 2.663, "holes": 1.033}, "r2scan_gap_at_one_k_point_ev": 2.361, "largest_force_left_ev_angstrom": 0.589, "structure_from_learned_potential": {"lattice_angstrom": [[9.567, 5.524, 0.0], [-9.567, 5.524, 0.0], [0.0, 0.0, 46.246]], "sites_fractional": [["Ga", 0.9983, 0.4991, 0.6026], ["Ga", 0.1706, 0.8309, 0.6092], ["Ga", 0.9962, 0.9994, 0.6078], ["Ga", 0.1656, 0.332, 0.6075], ["Ga", 0.3309, 0.6625, 0.6068], ["Ga", 0.3305, 0.1643, 0.6078], ["Ga", 0.4971, 0.499, 0.6085], ["Ga", 0.6668, 0.8288, 0.6073], ["Ga", 0.4981, 0.9944, 0.6066], ["Ga", 0.6656, 0.3315, 0.603], ["Ga", 0.8303, 0.6641, 0.6042], ["Ga", 0.8293, 0.1602, 0.6043], ["N", 0.1665, 0.6667, 0.5923], ["N", 0.3321, 0.9981, 0.5933], ["N", 0.1635, 0.1636, 0.5936], ["N", 0.3322, 0.4986, 0.5929], ["N", 0.5004, 0.8292, 0.5934], ["N", 0.497, 0.3322, 0.5933], ["N", 0.6632, 0.6629, 0.5926], ["N", 0.8317, 0.993, 0.5913], ["N", 0.6617, 0.162, 0.5921], ["N", 0.8314, 0.4985, 0.5903], ["N", 0.003, 0.8331, 0.5952], ["N", 0.9974, 0.3298, 0.5926], ["Ga", 0.1677, 0.668, 0.5503], ["Ga", 0.333, 0.9999, 0.5511], ["Ga", 0.1662, 0.1662, 0.5512], ["Ga", 0.3334, 0.5, 0.5509], ["Ga", 0.5005, 0.8327, 0.5509], ["Ga", 0.4986, 0.3334, 0.5508], ["Ga", 0.6653, 0.666, 0.5505], ["Ga", 0.8332, 0.9981, 0.55], ["Ga", 0.6656, 0.1653, 0.55], ["Ga", 0.8331, 0.5, 0.5489], ["Ga", 0.0017, 0.8343, 0.5514], ["Ga", 0.0003, 0.3323, 0.5502], ["N", 0.0, 0.5, 0.5367], ["N", 0.1667, 0.8333, 0.5367], ["N", 0.0, 0.0, 0.5367], ["N", 0.1667, 0.3333, 0.5367], ["N", 0.3333, 0.6667, 0.5367], ["N", 0.3333, 0.1667, 0.5367], ["N", 0.5, 0.5, 0.5367], ["N", 0.6667, 0.8333, 0.5367], ["N", 0.5, 0.0, 0.5367], ["N", 0.6667, 0.3333, 0.5367], ["N", 0.8333, 0.6667, 0.5367], ["N", 0.8333, 0.1667, 0.5367], ["Ga", 0.0, 0.5, 0.4944], ["Ga", 0.1667, 0.8333, 0.4944], ["Ga", 0.0, 0.0, 0.4944], ["Ga", 0.1667, 0.3333, 0.4944], ["Ga", 0.3333, 0.6667, 0.4944], ["Ga", 0.3333, 0.1667, 0.4944], ["Ga", 0.5, 0.5, 0.4944], ["Ga", 0.6667, 0.8333, 0.4944], ["Ga", 0.5, 0.0, 0.4944], ["Ga", 0.6667, 0.3333, 0.4944], ["Ga", 0.8333, 0.6667, 0.4944], ["Ga", 0.8333, 0.1667, 0.4944], ["N", 0.1667, 0.6667, 0.4805], ["N", 0.3333, 1.0, 0.4805], ["N", 0.1667, 0.1667, 0.4805], ["N", 0.3333, 0.5, 0.4805], ["N", 0.5, 0.8333, 0.4805], ["N", 0.5, 0.3333, 0.4805], ["N", 0.6667, 0.6667, 0.4805], ["N", 0.8333, 1.0, 0.4805], ["N", 0.6667, 0.1667, 0.4805], ["N", 0.8333, 0.5, 0.4805], ["N", 0.0, 0.8333, 0.4805], ["N", 1.0, 0.3333, 0.4805], ["Ga", 0.1667, 0.6667, 0.4382], ["Ga", 0.3333, 1.0, 0.4382], ["Ga", 0.1667, 0.1667, 0.4382], ["Ga", 0.3333, 0.5, 0.4382], ["Ga", 0.5, 0.8333, 0.4382], ["Ga", 0.5, 0.3333, 0.4382], ["Ga", 0.6667, 0.6667, 0.4382], ["Ga", 0.8333, 1.0, 0.4382], ["Ga", 0.6667, 0.1667, 0.4382], ["Ga", 0.8333, 0.5, 0.4382], ["Ga", 0.0, 0.8333, 0.4382], ["Ga", 1.0, 0.3333, 0.4382], ["N", 0.0, 0.5, 0.4244], ["N", 0.1667, 0.8333, 0.4244], ["N", 0.0, 0.0, 0.4244], ["N", 0.1667, 0.3333, 0.4244], ["N", 0.3333, 0.6667, 0.4244], ["N", 0.3333, 0.1667, 0.4244], ["N", 0.5, 0.5, 0.4244], ["N", 0.6667, 0.8333, 0.4244], ["N", 0.5, 0.0, 0.4244], ["N", 0.6667, 0.3333, 0.4244], ["N", 0.8333, 0.6667, 0.4244], ["N", 0.8333, 0.1667, 0.4244], ["Ga", 0.0, 0.5, 0.3821], ["Ga", 0.1667, 0.8333, 0.3821], ["Ga", 0.0, 0.0, 0.3821], ["Ga", 0.1667, 0.3333, 0.3821], ["Ga", 0.3333, 0.6667, 0.3821], ["Ga", 0.3333, 0.1667, 0.3821], ["Ga", 0.5, 0.5, 0.3821], ["Ga", 0.6667, 0.8333, 0.3821], ["Ga", 0.5, 0.0, 0.3821], ["Ga", 0.6667, 0.3333, 0.3821], ["Ga", 0.8333, 0.6667, 0.3821], ["Ga", 0.8333, 0.1667, 0.3821], ["N", 0.1667, 0.6667, 0.3682], ["N", 0.3333, 1.0, 0.3682], ["N", 0.1667, 0.1667, 0.3682], ["N", 0.3333, 0.5, 0.3682], ["N", 0.5, 0.8333, 0.3682], ["N", 0.5, 0.3333, 0.3682], ["N", 0.6667, 0.6667, 0.3682], ["N", 0.8333, 1.0, 0.3682], ["N", 0.6667, 0.1667, 0.3682], ["N", 0.8333, 0.5, 0.3682], ["N", 0.0, 0.8333, 0.3682], ["N", 1.0, 0.3333, 0.3682], ["H", 0.3333, 1.0, 0.3462], ["H", 0.1667, 0.1667, 0.3462], ["H", 0.3333, 0.5, 0.3462], ["H", 0.5, 0.8333, 0.3462], ["H", 0.6667, 0.6667, 0.3462], ["H", 0.6667, 0.1667, 0.3462], ["H", 0.8333, 0.5, 0.3462], ["H", 0.0, 0.8333, 0.3462], ["H", 1.0, 0.3333, 0.3462], ["Ga", 0.0062, 0.4959, 0.0021], ["Ga", 0.1668, 0.8294, 0.9999], ["Ga", 0.0035, 0.9944, 0.0009], ["Ga", 0.1722, 0.3324, 0.0026], ["Ga", 0.3397, 0.6718, 0.9983], ["Ga", 0.3361, 0.1692, 0.0008], ["Ga", 0.5055, 0.5013, 0.0013], ["Ga", 0.6756, 0.8417, 0.9973], ["Ga", 0.5042, 0.0087, 0.9996], ["Ga", 0.6706, 0.3353, 0.0021], ["Ga", 0.8395, 0.6656, 0.0002], ["Ga", 0.8439, 0.1672, 0.9989], ["N", 0.1734, 0.6665, 0.0142], ["N", 0.3339, 0.9988, 0.0131], ["N", 0.1691, 0.1625, 0.015], ["N", 0.3397, 0.5063, 0.0141], ["N", 0.5074, 0.8407, 0.0117], ["N", 0.5023, 0.3336, 0.0153], ["N", 0.6748, 0.6739, 0.0123], ["N", 0.8382, 0.9997, 0.0139], ["N", 0.6746, 0.168, 0.0131], ["N", 0.8378, 0.4994, 0.0145], ["N", 0.0025, 0.8283, 0.015], ["N", 0.004, 0.3309, 0.0148], ["Ga", 0.1683, 0.6671, 0.0561], ["Ga", 0.3331, 0.9996, 0.0559], ["Ga", 0.1669, 0.1656, 0.0567], ["Ga", 0.3342, 0.5016, 0.0561], ["Ga", 0.5012, 0.8341, 0.0552], ["Ga", 0.4998, 0.3333, 0.0569], ["Ga", 0.6684, 0.6687, 0.0555], ["Ga", 0.8337, 0.9997, 0.0559], ["Ga", 0.6682, 0.1665, 0.0559], ["Ga", 0.834, 0.5004, 0.0566], ["Ga", 0.0004, 0.8326, 0.0566], ["Ga", 1.0, 0.3325, 0.0567], ["N", 0.0, 0.5, 0.07], ["N", 0.1667, 0.8333, 0.07], ["N", 0.0, 0.0, 0.07], ["N", 0.1667, 0.3333, 0.07], ["N", 0.3333, 0.6667, 0.07], ["N", 0.3333, 0.1667, 0.07], ["N", 0.5, 0.5, 0.07], ["N", 0.6667, 0.8333, 0.07], ["N", 0.5, 0.0, 0.07], ["N", 0.6667, 0.3333, 0.07], ["N", 0.8333, 0.6667, 0.07], ["N", 0.8333, 0.1667, 0.07], ["Ga", 0.0, 0.5, 0.1123], ["Ga", 0.1667, 0.8333, 0.1123], ["Ga", 0.0, 0.0, 0.1123], ["Ga", 0.1667, 0.3333, 0.1123], ["Ga", 0.3333, 0.6667, 0.1123], ["Ga", 0.3333, 0.1667, 0.1123], ["Ga", 0.5, 0.5, 0.1123], ["Ga", 0.6667, 0.8333, 0.1123], ["Ga", 0.5, 0.0, 0.1123], ["Ga", 0.6667, 0.3333, 0.1123], ["Ga", 0.8333, 0.6667, 0.1123], ["Ga", 0.8333, 0.1667, 0.1123], ["N", 0.1667, 0.6667, 0.1262], ["N", 0.3333, 1.0, 0.1262], ["N", 0.1667, 0.1667, 0.1262], ["N", 0.3333, 0.5, 0.1262], ["N", 0.5, 0.8333, 0.1262], ["N", 0.5, 0.3333, 0.1262], ["N", 0.6667, 0.6667, 0.1262], ["N", 0.8333, 1.0, 0.1262], ["N", 0.6667, 0.1667, 0.1262], ["N", 0.8333, 0.5, 0.1262], ["N", 0.0, 0.8333, 0.1262], ["N", 1.0, 0.3333, 0.1262], ["Ga", 0.1667, 0.6667, 0.1685], ["Ga", 0.3333, 1.0, 0.1685], ["Ga", 0.1667, 0.1667, 0.1685], ["Ga", 0.3333, 0.5, 0.1685], ["Ga", 0.5, 0.8333, 0.1685], ["Ga", 0.5, 0.3333, 0.1685], ["Ga", 0.6667, 0.6667, 0.1685], ["Ga", 0.8333, 1.0, 0.1685], ["Ga", 0.6667, 0.1667, 0.1685], ["Ga", 0.8333, 0.5, 0.1685], ["Ga", 0.0, 0.8333, 0.1685], ["Ga", 1.0, 0.3333, 0.1685], ["N", 0.0, 0.5, 0.1823], ["N", 0.1667, 0.8333, 0.1823], ["N", 0.0, 0.0, 0.1823], ["N", 0.1667, 0.3333, 0.1823], ["N", 0.3333, 0.6667, 0.1823], ["N", 0.3333, 0.1667, 0.1823], ["N", 0.5, 0.5, 0.1823], ["N", 0.6667, 0.8333, 0.1823], ["N", 0.5, 0.0, 0.1823], ["N", 0.6667, 0.3333, 0.1823], ["N", 0.8333, 0.6667, 0.1823], ["N", 0.8333, 0.1667, 0.1823], ["Ga", 0.0, 0.5, 0.2246], ["Ga", 0.1667, 0.8333, 0.2246], ["Ga", 0.0, 0.0, 0.2246], ["Ga", 0.1667, 0.3333, 0.2246], ["Ga", 0.3333, 0.6667, 0.2246], ["Ga", 0.3333, 0.1667, 0.2246], ["Ga", 0.5, 0.5, 0.2246], ["Ga", 0.6667, 0.8333, 0.2246], ["Ga", 0.5, 0.0, 0.2246], ["Ga", 0.6667, 0.3333, 0.2246], ["Ga", 0.8333, 0.6667, 0.2246], ["Ga", 0.8333, 0.1667, 0.2246], ["N", 0.1667, 0.6667, 0.2385], ["N", 0.3333, 1.0, 0.2385], ["N", 0.1667, 0.1667, 0.2385], ["N", 0.3333, 0.5, 0.2385], ["N", 0.5, 0.8333, 0.2385], ["N", 0.5, 0.3333, 0.2385], ["N", 0.6667, 0.6667, 0.2385], ["N", 0.8333, 1.0, 0.2385], ["N", 0.6667, 0.1667, 0.2385], ["N", 0.8333, 0.5, 0.2385], ["N", 0.0, 0.8333, 0.2385], ["N", 1.0, 0.3333, 0.2385], ["H", 0.3333, 1.0, 0.2605], ["H", 0.1667, 0.1667, 0.2605], ["H", 0.3333, 0.5, 0.2605], ["H", 0.5, 0.8333, 0.2605], ["H", 0.6667, 0.6667, 0.2605], ["H", 0.6667, 0.1667, 0.2605], ["H", 0.8333, 0.5, 0.2605], ["H", 0.0, 0.8333, 0.2605], ["H", 1.0, 0.3333, 0.2605], ["O", 0.5397, 0.3721, 0.6957], ["O", 0.1751, 0.3508, 0.6464], ["O", 0.7927, 0.3204, 0.8803], ["Er", 0.078, 0.605, 0.7669], ["O", 0.9263, 0.9081, 0.8107], ["Si", 0.7591, 0.8163, 0.8039], ["O", 0.0083, 0.4984, 0.962], ["O", 0.9677, 0.4686, 0.8034], ["Er", 0.6474, 0.4965, 0.929], ["O", 0.8239, 0.5077, 0.6892], ["O", 0.501, 0.0475, 0.9577], ["O", 0.3137, 0.4584, 0.8286], ["Er", 0.0041, 0.4658, 0.8877], ["O", 0.9181, 0.0211, 0.9155], ["Er", 0.3461, 0.6303, 0.7291], ["O", 0.2172, 0.3242, 0.9069], ["Er", 0.4232, 0.973, 0.7324], ["O", 0.3729, 0.925, 0.8929], ["Er", 0.4949, 0.455, 0.8076], ["O", 0.7061, 0.3894, 0.8241], ["Si", 0.9538, 0.6254, 0.7109], ["O", 0.119, 0.1567, 0.8321], ["O", 0.1342, 0.7851, 0.9609], ["O", 0.3408, 0.031, 0.6958], ["O", 0.1619, 0.4688, 0.7617], ["O", 0.3652, 0.6927, 0.9579], ["O", 0.7425, 0.2885, 0.7741], ["Er", 0.1246, 0.2664, 0.7411], ["O", 0.8089, 0.6202, 0.6436], ["O", 0.5296, 0.2561, 0.9145], ["O", 0.5859, 0.0578, 0.8569], ["O", 0.8805, 0.1687, 0.7368], ["O", 0.3785, 0.8059, 0.6948], ["Si", 0.6119, 0.6524, 0.7541], ["Er", 0.7715, 0.0959, 0.7783], ["Er", 0.8136, 0.1439, 0.868], ["O", 0.4309, 0.158, 0.7543], ["O", 0.1607, 0.1564, 0.7038], ["O", 0.5188, 0.509, 0.9622], ["Er", 0.4994, 0.8775, 0.9313], ["O", 0.4752, 0.6461, 0.7702], ["Si", 0.8155, 0.9895, 0.658], ["O", 0.5831, 0.6628, 0.7198], ["O", 0.3557, 0.174, 0.9598], ["O", 0.4746, 0.9694, 0.6469], ["Er", 0.655, 0.6103, 0.679], ["Er", 0.0951, 0.3612, 0.8164], ["O", 0.5285, 0.8118, 0.8846], ["Er", 0.5784, 0.2672, 0.8612], ["Si", 0.2011, 0.7479, 0.839], ["Si", 0.3421, 0.8259, 0.6618], ["O", 0.6902, 0.8877, 0.9559], ["O", 0.9758, 0.7746, 0.701], ["Er", 0.4366, 0.8011, 0.7932], ["Er", 0.6499, 0.3588, 0.7401], ["O", 0.2019, 0.8374, 0.65], ["O", 0.3437, 0.1318, 0.8679], ["Er", 0.2785, 0.3015, 0.8636], ["Si", 0.5053, 0.1947, 0.947], ["O", 0.8233, 0.2188, 0.8202], ["Er", 0.1062, 0.4651, 0.6745], ["Si", 0.3368, 0.1809, 0.7789], ["O", 0.0078, 0.9675, 0.9624], ["Si", 0.475, 0.906, 0.8683], ["Si", 0.8294, 0.4904, 0.6544], ["Er", 0.3206, 0.3266, 0.6769], ["O", 0.1948, 0.3225, 0.9645], ["O", 0.423, 0.2327, 0.8089], ["O", 0.0024, 0.6363, 0.9153], ["O", 0.9132, 0.297, 0.6879], ["O", 0.2481, 0.4417, 0.7047], ["O", 0.7488, 0.7855, 0.7685], ["O", 0.4954, 0.5079, 0.6481], ["O", 0.6979, 0.8282, 0.6479], ["O", 0.9672, 0.9977, 0.6487], ["Er", 0.6059, 0.6517, 0.8706], ["O", 0.6418, 0.3254, 0.9627], ["O", 0.6093, 0.5086, 0.7624], ["O", 0.3091, 0.3066, 0.7686], ["O", 0.1964, 0.7428, 0.8046], ["O", 0.3312, 0.1662, 0.6476], ["O", 0.7699, 0.6804, 0.8993], ["O", 0.6525, 0.1541, 0.7095], ["O", 0.1773, 0.0436, 0.7846], ["O", 0.8804, 0.5653, 0.7421], ["O", 0.2994, 0.7688, 0.7539], ["O", 0.1257, 0.6011, 0.8548], ["Si", 0.8081, 0.1608, 0.7059], ["O", 0.5155, 0.4282, 0.8567], ["Er", 0.9485, 0.8291, 0.9231], ["Si", 0.0611, 0.0621, 0.8036], ["O", 0.1728, 0.8616, 0.8558], ["O", 0.7935, 0.0146, 0.6915], ["O", 0.6749, 0.6748, 0.8226], ["O", 0.1584, 0.976, 0.9064], ["O", 0.0895, 0.6056, 0.7096], ["Er", 0.1334, 0.974, 0.6812], ["Er", 0.5203, 0.177, 0.6727], ["Er", 0.1513, 0.1514, 0.936], ["O", 0.861, 0.6415, 0.9591], ["O", 0.6973, 0.3436, 0.6435], ["O", 0.3769, 0.8149, 0.8415], ["O", 0.6836, 0.9082, 0.8101], ["O", 0.5604, 0.9674, 0.7653], ["O", 0.3108, 0.6776, 0.6462], ["Er", 0.3411, 0.4961, 0.9384], ["O", 0.7932, 0.1053, 0.6415], ["O", 0.0075, 0.1534, 0.7844], ["Si", 0.0093, 0.6348, 0.95], ["O", 0.7043, 0.051, 0.9145], ["Si", 0.2586, 0.9777, 0.8809], ["Si", 0.8042, 0.3491, 0.8066], ["Si", 0.8072, 0.0339, 0.9372], ["O", 0.8792, 0.1606, 0.9601], ["O", 0.0318, 0.3112, 0.8632], ["O", 0.9759, 0.5102, 0.6427], ["O", 0.4941, 0.5367, 0.9071]]}, "structure_after_r2scan": {"lattice_angstrom": [[9.567, 5.524, 0.0], [-9.567, 5.524, 0.0], [0.0, 0.0, 46.246]], "sites_fractional": [["Ga", 0.9993, 0.5012, 0.6032], ["Ga", 0.1714, 0.8338, 0.6099], ["Ga", 0.9975, 0.0018, 0.6085], ["Ga", 0.1664, 0.3348, 0.6082], ["Ga", 0.3323, 0.666, 0.6073], ["Ga", 0.3319, 0.1668, 0.6086], ["Ga", 0.498, 0.5014, 0.6089], ["Ga", 0.6687, 0.832, 0.6081], ["Ga", 0.4993, 0.9977, 0.6071], ["Ga", 0.6666, 0.3333, 0.6037], ["Ga", 0.8305, 0.666, 0.6047], ["Ga", 0.8309, 0.1627, 0.6046], ["N", 0.1672, 0.6692, 0.5927], ["N", 0.3328, 0.0003, 0.5937], ["N", 0.1648, 0.1662, 0.5942], ["N", 0.3332, 0.5015, 0.5933], ["N", 0.5021, 0.8324, 0.5939], ["N", 0.4984, 0.3345, 0.5937], ["N", 0.6641, 0.6657, 0.593], ["N", 0.8332, 0.9954, 0.5917], ["N", 0.6631, 0.1643, 0.5924], ["N", 0.8323, 0.5005, 0.5907], ["N", 0.0034, 0.835, 0.5956], ["N", 0.9986, 0.3325, 0.5928], ["Ga", 0.1678, 0.6684, 0.5506], ["Ga", 0.333, 0.0003, 0.5514], ["Ga", 0.1663, 0.1666, 0.5515], ["Ga", 0.3335, 0.5004, 0.5512], ["Ga", 0.5008, 0.8332, 0.5512], ["Ga", 0.4987, 0.3337, 0.5511], ["Ga", 0.6653, 0.6665, 0.5508], ["Ga", 0.8334, 0.9984, 0.5503], ["Ga", 0.6656, 0.1656, 0.5502], ["Ga", 0.8331, 0.5002, 0.5492], ["Ga", 0.0018, 0.8347, 0.5517], ["Ga", 0.0005, 0.3329, 0.5504], ["N", 0.0, 0.5, 0.5367], ["N", 0.1667, 0.8333, 0.5367], ["N", 0.0, 0.0, 0.5367], ["N", 0.1667, 0.3333, 0.5367], ["N", 0.3333, 0.6667, 0.5367], ["N", 0.3333, 0.1667, 0.5367], ["N", 0.5, 0.5, 0.5367], ["N", 0.6667, 0.8333, 0.5367], ["N", 0.5, 0.0, 0.5367], ["N", 0.6667, 0.3333, 0.5367], ["N", 0.8333, 0.6667, 0.5367], ["N", 0.8333, 0.1667, 0.5367], ["Ga", 0.0, 0.5, 0.4944], ["Ga", 0.1667, 0.8333, 0.4944], ["Ga", 0.0, 0.0, 0.4944], ["Ga", 0.1667, 0.3333, 0.4944], ["Ga", 0.3333, 0.6667, 0.4944], ["Ga", 0.3333, 0.1667, 0.4944], ["Ga", 0.5, 0.5, 0.4944], ["Ga", 0.6667, 0.8333, 0.4944], ["Ga", 0.5, 0.0, 0.4944], ["Ga", 0.6667, 0.3333, 0.4944], ["Ga", 0.8333, 0.6667, 0.4944], ["Ga", 0.8333, 0.1667, 0.4944], ["N", 0.1667, 0.6667, 0.4805], ["N", 0.3333, 1.0, 0.4805], ["N", 0.1667, 0.1667, 0.4805], ["N", 0.3333, 0.5, 0.4805], ["N", 0.5, 0.8333, 0.4805], ["N", 0.5, 0.3333, 0.4805], ["N", 0.6667, 0.6667, 0.4805], ["N", 0.8333, 1.0, 0.4805], ["N", 0.6667, 0.1667, 0.4805], ["N", 0.8333, 0.5, 0.4805], ["N", 0.0, 0.8333, 0.4805], ["N", 1.0, 0.3333, 0.4805], ["Ga", 0.1667, 0.6667, 0.4382], ["Ga", 0.3333, 1.0, 0.4382], ["Ga", 0.1667, 0.1667, 0.4382], ["Ga", 0.3333, 0.5, 0.4382], ["Ga", 0.5, 0.8333, 0.4382], ["Ga", 0.5, 0.3333, 0.4382], ["Ga", 0.6667, 0.6667, 0.4382], ["Ga", 0.8333, 1.0, 0.4382], ["Ga", 0.6667, 0.1667, 0.4382], ["Ga", 0.8333, 0.5, 0.4382], ["Ga", 0.0, 0.8333, 0.4382], ["Ga", 1.0, 0.3333, 0.4382], ["N", 0.0, 0.5, 0.4244], ["N", 0.1667, 0.8333, 0.4244], ["N", 0.0, 0.0, 0.4244], ["N", 0.1667, 0.3333, 0.4244], ["N", 0.3333, 0.6667, 0.4244], ["N", 0.3333, 0.1667, 0.4244], ["N", 0.5, 0.5, 0.4244], ["N", 0.6667, 0.8333, 0.4244], ["N", 0.5, 0.0, 0.4244], ["N", 0.6667, 0.3333, 0.4244], ["N", 0.8333, 0.6667, 0.4244], ["N", 0.8333, 0.1667, 0.4244], ["Ga", 0.0, 0.5, 0.3821], ["Ga", 0.1667, 0.8333, 0.3821], ["Ga", 0.0, 0.0, 0.3821], ["Ga", 0.1667, 0.3333, 0.3821], ["Ga", 0.3333, 0.6667, 0.3821], ["Ga", 0.3333, 0.1667, 0.3821], ["Ga", 0.5, 0.5, 0.3821], ["Ga", 0.6667, 0.8333, 0.3821], ["Ga", 0.5, 0.0, 0.3821], ["Ga", 0.6667, 0.3333, 0.3821], ["Ga", 0.8333, 0.6667, 0.3821], ["Ga", 0.8333, 0.1667, 0.3821], ["N", 0.1667, 0.6667, 0.3682], ["N", 0.3333, 1.0, 0.3682], ["N", 0.1667, 0.1667, 0.3682], ["N", 0.3333, 0.5, 0.3682], ["N", 0.5, 0.8333, 0.3682], ["N", 0.5, 0.3333, 0.3682], ["N", 0.6667, 0.6667, 0.3682], ["N", 0.8333, 1.0, 0.3682], ["N", 0.6667, 0.1667, 0.3682], ["N", 0.8333, 0.5, 0.3682], ["N", 0.0, 0.8333, 0.3682], ["N", 1.0, 0.3333, 0.3682], ["H", 0.3333, 1.0, 0.3462], ["H", 0.1667, 0.1667, 0.3462], ["H", 0.3333, 0.5, 0.3462], ["H", 0.5, 0.8333, 0.3462], ["H", 0.6667, 0.6667, 0.3462], ["H", 0.6667, 0.1667, 0.3462], ["H", 0.8333, 0.5, 0.3462], ["H", 0.0, 0.8333, 0.3462], ["H", 1.0, 0.3333, 0.3462], ["Ga", 0.0025, 0.4957, 0.0018], ["Ga", 0.1629, 0.8275, 0.9995], ["Ga", 0.9997, 0.9923, 0.0006], ["Ga", 0.1685, 0.331, 0.0013], ["Ga", 0.3366, 0.6699, 0.9972], ["Ga", 0.3316, 0.1668, 0.0014], ["Ga", 0.5002, 0.499, 0.9995], ["Ga", 0.6714, 0.8408, 0.9972], ["Ga", 0.5003, 0.0072, 0.9992], ["Ga", 0.6668, 0.3342, 0.0013], ["Ga", 0.8359, 0.6646, 0.9995], ["Ga", 0.8405, 0.1662, 0.9994], ["N", 0.1713, 0.6654, 0.0138], ["N", 0.3306, 0.9967, 0.0132], ["N", 0.165, 0.1617, 0.0148], ["N", 0.3362, 0.5044, 0.0134], ["N", 0.5034, 0.8394, 0.0114], ["N", 0.499, 0.3332, 0.0149], ["N", 0.6701, 0.6713, 0.0115], ["N", 0.835, 0.9979, 0.014], ["N", 0.6709, 0.1671, 0.0129], ["N", 0.8338, 0.4984, 0.0142], ["N", 0.9992, 0.8263, 0.0149], ["N", 0.0019, 0.331, 0.0146], ["Ga", 0.1683, 0.667, 0.0558], ["Ga", 0.3326, 0.999, 0.0558], ["Ga", 0.1662, 0.1658, 0.0564], ["Ga", 0.3339, 0.5014, 0.0556], ["Ga", 0.5005, 0.8339, 0.0549], ["Ga", 0.4996, 0.3337, 0.0565], ["Ga", 0.6677, 0.6681, 0.055], ["Ga", 0.8333, 0.9993, 0.0558], ["Ga", 0.6675, 0.1665, 0.0557], ["Ga", 0.8334, 0.5003, 0.0563], ["Ga", 1.0, 0.8323, 0.0564], ["Ga", 0.0001, 0.3328, 0.0564], ["N", 0.0, 0.5, 0.07], ["N", 0.1667, 0.8333, 0.07], ["N", 0.0, 0.0, 0.07], ["N", 0.1667, 0.3333, 0.07], ["N", 0.3333, 0.6667, 0.07], ["N", 0.3333, 0.1667, 0.07], ["N", 0.5, 0.5, 0.07], ["N", 0.6667, 0.8333, 0.07], ["N", 0.5, 0.0, 0.07], ["N", 0.6667, 0.3333, 0.07], ["N", 0.8333, 0.6667, 0.07], ["N", 0.8333, 0.1667, 0.07], ["Ga", 0.0, 0.5, 0.1123], ["Ga", 0.1667, 0.8333, 0.1123], ["Ga", 0.0, 0.0, 0.1123], ["Ga", 0.1667, 0.3333, 0.1123], ["Ga", 0.3333, 0.6667, 0.1123], ["Ga", 0.3333, 0.1667, 0.1123], ["Ga", 0.5, 0.5, 0.1123], ["Ga", 0.6667, 0.8333, 0.1123], ["Ga", 0.5, 0.0, 0.1123], ["Ga", 0.6667, 0.3333, 0.1123], ["Ga", 0.8333, 0.6667, 0.1123], ["Ga", 0.8333, 0.1667, 0.1123], ["N", 0.1667, 0.6667, 0.1262], ["N", 0.3333, 1.0, 0.1262], ["N", 0.1667, 0.1667, 0.1262], ["N", 0.3333, 0.5, 0.1262], ["N", 0.5, 0.8333, 0.1262], ["N", 0.5, 0.3333, 0.1262], ["N", 0.6667, 0.6667, 0.1262], ["N", 0.8333, 1.0, 0.1262], ["N", 0.6667, 0.1667, 0.1262], ["N", 0.8333, 0.5, 0.1262], ["N", 0.0, 0.8333, 0.1262], ["N", 1.0, 0.3333, 0.1262], ["Ga", 0.1667, 0.6667, 0.1685], ["Ga", 0.3333, 1.0, 0.1685], ["Ga", 0.1667, 0.1667, 0.1685], ["Ga", 0.3333, 0.5, 0.1685], ["Ga", 0.5, 0.8333, 0.1685], ["Ga", 0.5, 0.3333, 0.1685], ["Ga", 0.6667, 0.6667, 0.1685], ["Ga", 0.8333, 1.0, 0.1685], ["Ga", 0.6667, 0.1667, 0.1685], ["Ga", 0.8333, 0.5, 0.1685], ["Ga", 0.0, 0.8333, 0.1685], ["Ga", 1.0, 0.3333, 0.1685], ["N", 0.0, 0.5, 0.1823], ["N", 0.1667, 0.8333, 0.1823], ["N", 0.0, 0.0, 0.1823], ["N", 0.1667, 0.3333, 0.1823], ["N", 0.3333, 0.6667, 0.1823], ["N", 0.3333, 0.1667, 0.1823], ["N", 0.5, 0.5, 0.1823], ["N", 0.6667, 0.8333, 0.1823], ["N", 0.5, 0.0, 0.1823], ["N", 0.6667, 0.3333, 0.1823], ["N", 0.8333, 0.6667, 0.1823], ["N", 0.8333, 0.1667, 0.1823], ["Ga", 0.0, 0.5, 0.2246], ["Ga", 0.1667, 0.8333, 0.2246], ["Ga", 0.0, 0.0, 0.2246], ["Ga", 0.1667, 0.3333, 0.2246], ["Ga", 0.3333, 0.6667, 0.2246], ["Ga", 0.3333, 0.1667, 0.2246], ["Ga", 0.5, 0.5, 0.2246], ["Ga", 0.6667, 0.8333, 0.2246], ["Ga", 0.5, 0.0, 0.2246], ["Ga", 0.6667, 0.3333, 0.2246], ["Ga", 0.8333, 0.6667, 0.2246], ["Ga", 0.8333, 0.1667, 0.2246], ["N", 0.1667, 0.6667, 0.2385], ["N", 0.3333, 1.0, 0.2385], ["N", 0.1667, 0.1667, 0.2385], ["N", 0.3333, 0.5, 0.2385], ["N", 0.5, 0.8333, 0.2385], ["N", 0.5, 0.3333, 0.2385], ["N", 0.6667, 0.6667, 0.2385], ["N", 0.8333, 1.0, 0.2385], ["N", 0.6667, 0.1667, 0.2385], ["N", 0.8333, 0.5, 0.2385], ["N", 0.0, 0.8333, 0.2385], ["N", 1.0, 0.3333, 0.2385], ["H", 0.3333, 1.0, 0.2605], ["H", 0.1667, 0.1667, 0.2605], ["H", 0.3333, 0.5, 0.2605], ["H", 0.5, 0.8333, 0.2605], ["H", 0.6667, 0.6667, 0.2605], ["H", 0.6667, 0.1667, 0.2605], ["H", 0.8333, 0.5, 0.2605], ["H", 0.0, 0.8333, 0.2605], ["H", 1.0, 0.3333, 0.2605], ["O", 0.5421, 0.3798, 0.6962], ["O", 0.1763, 0.3564, 0.6469], ["O", 0.7532, 0.3247, 0.8819], ["Er", 0.0969, 0.6171, 0.7639], ["O", 0.9306, 0.9305, 0.8126], ["Si", 0.7647, 0.8313, 0.8045], ["O", 0.9992, 0.4982, 0.962], ["O", 0.9877, 0.4677, 0.7982], ["Er", 0.629, 0.4855, 0.9272], ["O", 0.8247, 0.5153, 0.6895], ["O", 0.4925, 0.0431, 0.9571], ["O", 0.314, 0.4667, 0.8318], ["Er", 0.9538, 0.501, 0.8778], ["O", 0.9105, 0.0161, 0.9165], ["Er", 0.364, 0.6442, 0.7278], ["O", 0.2171, 0.3076, 0.9061], ["Er", 0.435, 0.9859, 0.7322], ["O", 0.3691, 0.9245, 0.892], ["Er", 0.4855, 0.4771, 0.807], ["O", 0.7547, 0.4284, 0.8271], ["Si", 0.9564, 0.6333, 0.7109], ["O", 0.1151, 0.1796, 0.8366], ["O", 0.128, 0.7827, 0.9605], ["O", 0.3439, 0.0427, 0.6973], ["O", 0.1869, 0.4936, 0.7551], ["O", 0.3624, 0.6888, 0.9567], ["O", 0.7388, 0.2961, 0.7762], ["Er", 0.1344, 0.2841, 0.7425], ["O", 0.8067, 0.6211, 0.644], ["O", 0.5049, 0.2531, 0.9151], ["O", 0.5837, 0.0616, 0.8563], ["O", 0.8875, 0.1818, 0.738], ["O", 0.3869, 0.819, 0.695], ["Si", 0.6239, 0.6629, 0.7547], ["Er", 0.7824, 0.1142, 0.7796], ["Er", 0.8005, 0.1664, 0.8735], ["O", 0.4334, 0.1654, 0.7559], ["O", 0.166, 0.1687, 0.7051], ["O", 0.503, 0.5022, 0.9602], ["Er", 0.4937, 0.8762, 0.9309], ["O", 0.4876, 0.6593, 0.7709], ["Si", 0.8215, 0.9976, 0.6588], ["O", 0.5952, 0.6711, 0.7204], ["O", 0.3428, 0.1646, 0.9609], ["O", 0.4775, 0.9807, 0.6475], ["Er", 0.6527, 0.6043, 0.6796], ["Er", 0.0918, 0.3783, 0.8262], ["O", 0.5272, 0.8157, 0.8847], ["Er", 0.5742, 0.2727, 0.853], ["Si", 0.2069, 0.7554, 0.8354], ["Si", 0.3458, 0.8352, 0.6622], ["O", 0.6809, 0.8873, 0.9559], ["O", 0.9806, 0.7844, 0.7019], ["Er", 0.4504, 0.8206, 0.7914], ["Er", 0.6546, 0.3682, 0.7417], ["O", 0.2048, 0.8466, 0.6509], ["O", 0.3431, 0.1306, 0.8657], ["Er", 0.2995, 0.31, 0.8654], ["Si", 0.4925, 0.1905, 0.9469], ["O", 0.832, 0.2339, 0.8223], ["Er", 0.1128, 0.4745, 0.6752], ["Si", 0.3481, 0.1981, 0.7807], ["O", 0.0034, 0.962, 0.9623], ["Si", 0.4742, 0.9087, 0.8676], ["Si", 0.8308, 0.4933, 0.6549], ["Er", 0.32, 0.3326, 0.677], ["O", 0.1878, 0.3193, 0.963], ["O", 0.4487, 0.262, 0.8092], ["O", 0.9965, 0.6397, 0.9146], ["O", 0.9225, 0.3096, 0.6892], ["O", 0.2624, 0.4579, 0.7028], ["O", 0.7615, 0.7938, 0.7695], ["O", 0.496, 0.5105, 0.6486], ["O", 0.7026, 0.8373, 0.6485], ["O", 0.9731, 0.004, 0.6498], ["Er", 0.6039, 0.6551, 0.8708], ["O", 0.6306, 0.3223, 0.9621], ["O", 0.6158, 0.5168, 0.7636], ["O", 0.3192, 0.3229, 0.7703], ["O", 0.2081, 0.7616, 0.801], ["O", 0.3354, 0.1736, 0.6484], ["O", 0.7607, 0.6758, 0.8997], ["O", 0.6585, 0.1649, 0.7094], ["O", 0.191, 0.0694, 0.7908], ["O", 0.8872, 0.5685, 0.7422], ["O", 0.3187, 0.7831, 0.7524], ["O", 0.123, 0.5999, 0.8478], ["Si", 0.8158, 0.1724, 0.7067], ["O", 0.5264, 0.4396, 0.8546], ["Er", 0.9406, 0.8284, 0.923], ["Si", 0.0673, 0.0873, 0.807], ["O", 0.1714, 0.8585, 0.8546], ["O", 0.8003, 0.026, 0.6924], ["O", 0.6744, 0.69, 0.8234], ["O", 0.1509, 0.9717, 0.9049], ["O", 0.0935, 0.6164, 0.7084], ["Er", 0.1381, 0.9851, 0.6832], ["Er", 0.5204, 0.1858, 0.6738], ["Er", 0.1482, 0.145, 0.9359], ["O", 0.8537, 0.6412, 0.9582], ["O", 0.6975, 0.3458, 0.6443], ["O", 0.3802, 0.8181, 0.84], ["O", 0.6857, 0.9209, 0.808], ["O", 0.5736, 0.9903, 0.7651], ["O", 0.3138, 0.6864, 0.6467], ["Er", 0.3262, 0.4882, 0.9358], ["O", 0.8036, 0.116, 0.6422], ["O", 0.0204, 0.178, 0.7861], ["Si", 0.0015, 0.6335, 0.9493], ["O", 0.6992, 0.0549, 0.9156], ["Si", 0.2557, 0.9779, 0.8798], ["Si", 0.8238, 0.3664, 0.8062], ["Si", 0.8014, 0.0333, 0.9378], ["O", 0.8742, 0.1576, 0.961], ["O", 0.006, 0.3439, 0.87], ["O", 0.9777, 0.513, 0.6435], ["O", 0.4791, 0.5267, 0.9042]]}, "definitions": "The barrier for holes is the channel's valence edge less the insulator's, and that for electrons is the insulator's conduction edge less the channel's. By our own rule, the glass's valence edge passes over one filled level for every 20 anions, which in oxides usually puts it 0.2 to 0.7 eV under the highest, and with nitrogen can put it further. Its conduction edge passes over up to as many empty levels that are spread over fewer than ten atoms.", "run_times": ["r²SCAN and HSE06 on the channel's crystal in our DFT code (4 atoms): 11 s on 16 vCPUs (Intel Xeon).", "melt, quench and vibrations of the glass with PET-MAD, 6 runs (108 atoms): 852 to 1,133 s each on 4 vCPUs (Intel Xeon).", "r²SCAN relaxation of the glass in our DFT code, 6 runs (108 atoms): 168 to 344 s each on 16 vCPUs (AMD EPYC).", "levels of the glass in our DFT code, once with HSE06 and twice with dielectric-dependent PBE0, 6 runs (108 atoms): 267 to 700 s each on 16 vCPUs (AMD EPYC, Intel Xeon).", "melt and quench of the insulator on the channel with PET-MAD, 10 runs (285 atoms): 665 to 1,857 s each on 16 vCPUs (AMD EPYC, Intel Xeon).", "r²SCAN relaxation of the stack in our DFT code, 10 runs (375 atoms): 741 to 1,275 s each on 16 vCPUs (Intel Xeon)."]}